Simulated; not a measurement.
{"formula": "MnRu3", "space_group": "P6_3/mmc", "property": "orbital make-up of the electronic states", "method": {"name": "r²SCAN, with Löwdin's projections of the states", "program": "our DFT code", "known_error": "In our tests on 61 crystals, our DFT code and VASP agreed within 0.05 eV on a centre and 1 point on a share nine times in ten, but another choice of orbitals often changes a share by 10 to 60% of itself, and typically moves a centre by 0.1 eV, or by 0.3 for an early metal's d and 0.7 for a metal's p."}, "notes": ["Our DFT code projects the states on free atoms' orbitals, made orthogonal by Löwdin's method, and our own script averages over energy, so counts and shares are approximate.", "A shell's centre is the mean energy of the middle 80% of its filled states, over all its element's atoms, and its marks are the means around their 10% and 90% points. Its count includes its share of the bonds, so a formally empty shell has one too.", "Energies are from the Fermi level, and states are counted down to −12 eV. A shell may have gaps between its marks, so its centre is a mean and needn't be a level. Weight in a distant band can pull a mark far out, and the centre too.", "Densities of states are of both spins, and are converged to about 5%, except beside narrow peaks and in dips. Those at the Fermi level are averaged over about 0.1 eV, so beside a steep edge they take in its tail.", "The rest of the states lies in shells that aren't named, such as most elements' outer s, or in no orbital, as between the atoms. Most metals' empty p shells aren't projected on, so their neighbours' counts and shares take in part of that weight.", "The remaining notes are on the crystal's structure and ground state.", "r²SCAN can give a metal moments that are too large, or that the real one lacks, and can choose the wrong order."], "caution": "The crystal's structure or ground state is in some doubt; see the notes after the results.", "structure": {"cell": {"a": 5.383, "c": 4.296}, "sites": [["Mn", "2c", "1/3", "2/3", 0.25], ["Ru", "6h", 0.8325, 0.665, 0.25]], "relaxed_in": "r²SCAN", "starting_structure": "a calculated one from the Materials Project"}, "values": {"filled_shells": {"Mn 3d": {"electrons_per_atom": 5.5, "centre_eV": -3.02, "lower_mark_eV": -5.1, "upper_mark_eV": -1.1}, "Ru 4d": {"electrons_per_atom": 7.2, "centre_eV": -3.11, "lower_mark_eV": -5.4, "upper_mark_eV": -0.9}}, "states_at_the_fermi_level_per_eV_per_atom": 0.71, "mean_states_per_eV_per_atom_in_ranges_from_the_fermi_level": {"−1.5 to 0 eV": 0.99, "−0.3 to 0 eV": 0.59, "0 to 0.3 eV": 0.78, "0 to 1.5 eV": 0.99}, "shares_at_the_fermi_level_percent": {"Ru 4d": 72, "Mn 3d": 16, "the rest": 11}, "states_at_the_fermi_level_per_eV_per_atom_of_its_element": {"Mn 3d": 0.46, "Ru 4d": 0.68}}, "ground_state": {"method": "r²SCAN", "program": "our DFT code", "energy_above_hull_meV_per_atom": 35, "magnetic_order": "ferrimagnetic"}, "notes_on_the_results": {"notes": ["Within 1.5 eV of the Fermi level the density of states, per eV and atom and averaged over about 0.1 eV, is highest (1.46) at −1.35 eV. Within 1.5 eV of the Fermi level it is lowest (0.55) at −0.15 eV.", "The remaining notes are on the crystal's structure and ground state.", "The ground state leaves out spin–orbit coupling, which is strong on Ru, and can change or remove the moments, and with them the order and any gap."]}, "run_times": {"this_property": ["Our DFT code, r²SCAN single point with density of states (8 atoms, 8×8×8 k-mesh, 2,940-point k-mesh for the density of states, spin-polarised): 27 s on 16 vCPUs (AMD EPYC)."]}}